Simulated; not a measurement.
{"formula": "MgCdTe2", "space_group": "Pmn2_1", "property": "point defect", "of": {"defect": "interstitial H"}, "method": {"name": "HSE06 supercell at one k-point, with the atoms held where r²SCAN+rVV10 left them after a search in PBEsol, and corrected for its size", "program": "VASP 6.6.1, with our DFT code for the band gap and the permittivities, and pydefect 0.10.1 for the correction", "known_error": "Hydrogen's levels were 0.09 eV from measured ones on average in eight semiconductors."}, "notes": ["Charges from +1 to −1 were calculated, in a supercell of 48 atoms whose images lie 10.9 Å apart. There, at one mean-value k-point, away from Γ, VASP relaxed twelve defect structures with PBEsol, and then, with r²SCAN+rVV10, the best at each charge that the defect held. A relaxation stops, often at its first step in the second functional, once it is predicted to gain under 4 meV more in the first or 8 meV in the second, and that gain is counted. One that runs out of steps may have up to 50 meV left. The size correction (after Kumagai and Oba) uses a static permittivity of 8.4 to 8.8 by axis.", "Only its likeliest places were calculated, so a lower one may have been missed. Only the nearest neighbours are listed, so longer bonds may be left out.", "The remaining notes are on the crystal's structure and ground state.", "The gap in r²SCAN+rVV10 is typically 20 to 30% too narrow, by our tests.", "With spin–orbit coupling a gap in r²SCAN+rVV10 is usually too narrow, so it needn't be nearer the real one than the gap without."], "caution": "Some of these results are doubtful; see the notes after them.", "structure": {"cell": {"a": 4.587, "b": 7.908, "c": 7.498}, "sites": [["Mg", "2a", 0, 0.0815, 0], ["Cd", "2a", 0, 0.4142, 0.4996], ["Te", "2a", 0, 0.0777, 0.372], ["Te", "2a", 0, 0.4134, 0.8768]], "relaxed_in": "r²SCAN+rVV10", "starting_structure": "a calculated one from the Alexandria database"}, "values": {"host_band_gap_eV": 2.35, "stable_charges": [1, -1], "transition_levels": [{"charges": "+1/-1", "above_valence_band_eV": 1.28, "below_conduction_band_eV": 1.08}]}, "ground_state": {"method": "r²SCAN+rVV10", "program": "our DFT code", "energy_above_hull_meV_per_atom": 3, "magnetic_order": "none"}, "notes_on_the_results": {"notes": ["VASP then ran HSE06 on four of the defect's structures and on the perfect cell, with the atoms held. Those are the states that were stable in r²SCAN or might become so, and the hybrid hasn't tested any other charge. The valence-band top is the perfect cell's highest level, moved by r²SCAN's step from its k-point to the true top, and the gap of 2.4 eV is HSE06's by our DFT code. These values leave out spin–orbit coupling, which narrows the ground state's gap by 0.22 eV.", "As the Fermi level rises through the gap, the defect's charge goes from +1 to −1. (+1/−1) lies 1.28 eV above the valence-band top and 1.08 eV below the conduction-band bottom. It takes more than one electron at once (negative U), and there the charge 0 lies 0.64 eV higher.", "Counting from the valence-band top, the study from r²SCAN+rVV10's energies, in the same gap, has (+1/−1) at 1.17 eV.", "At a charge of +1, it has 1 Te at 1.69 Å, and one Cd atom has moved 0.7 Å away from it. At a charge of −1, it has 2 Mg at 1.85 to 1.88 Å, and 2 Mg atoms have moved 0.7 Å towards it.", "Another form of this crystal is 1 meV per atom lower, so this one may be unstable to a distortion that this supercell can't hold."]}, "run_times": {"this_property": ["Our DFT code, r²SCAN single point, 2 runs (8 atoms): 7 s (45 k-points) and 14 s (144 k-points) on 4 vCPUs (AMD EPYC).", "Our DFT code, r²SCAN single point with band energies, 2 runs (8 atoms, 45 k-points): 6 s (bands at 4 k-points) and 11 s (bands at 48 k-points) on 4 vCPUs (AMD EPYC).", "Our DFT code, HSE06 single point with band energies (8 atoms, 45 k-points, bands at 2 k-points): 65 s on 16 vCPUs (AMD EPYC).", "Our DFT code, r²SCAN single point with band energies (8 atoms, 72 k-points, bands at 4 k-points): 13 s on 4 vCPUs (AMD EPYC).", "Our DFT code, r²SCAN DFPT Γ-point phonons, permittivity and Born charges with their ground state (8 atoms, 54 k-points, further k-points of its own for the field's response): 58 s on 16 vCPUs (AMD EPYC).", "pydefect, finite-size charge corrections, 23 runs: 2 to 5 s each on 4 vCPUs (AMD EPYC), summing to 60 s.", "Its runs, timed or not, include those on the perfect crystal, and the semilocal search for the defect's structures."]}}